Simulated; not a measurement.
{"formula": "Tb3Fe5O12", "space_group": "Ia-3d", "property": "relaxed structure and ground state", "method": {"name": "rVV10", "program": "VASP 6.6.1", "in_general": "The crystal is relaxed with density functional theory in VASP, a plane-wave PAW code, using rVV10, a nonlocal van der Waals functional, with spin. DFT starts from a learned potential's guess (PET-MAD or PET-OMat) where that lies near the starting structure, and from the starting structure too where the guess goes far. A few collinear magnetic orders are tried wherever a moment survives, and the relaxation keeps the starting symmetry unless such an order lowers it. All this is at 0 K, for perfectly ordered crystals, without zero-point energy, spin–orbit coupling or a Hubbard U. VASP gives the energies, forces and stresses, and our own optimiser moves the atoms and the cell, with the stress corrected for the finite cutoff.", "caveats": ["Holding 4f in the core can leave false steps in formation energy against La and Lu, which keep it in the valence. We haven't measured them in rVV10. A frozen 4f shell overstates the lanthanides' contraction. In our r²SCAN tests against measured cells, insulators' volumes were typically 2% too large with Pr or Nd and 1 to 2% too small with Dy to Tm, against 0.5% too large with Y, La or Lu.", "Tb's filled 4f level can really lie above the anions' bands, and narrow the gap greatly. Tb₂O₃'s measured optical gap is 3.8 eV (quoted by Gillen et al., arXiv:1208.0503), while in our test HSE06 gave 5.1 with that shell frozen.", "This functional's exchange is a GGA's, which makes a magnetic insulator's gap far too narrow, or closes it. In our test rev-vdW-DF2 gave NiCl₂ 1.0 eV, where HSE06 gave 4.2.", "Our PAW files hold the 4f electrons of Tb in the core, as those of a trivalent ion, so its 4f moments and levels are left out unless a method treats that shell by name."]}, "notes": ["Tb is calculated as trivalent, with its 4f electrons held in the core, so their moment and levels are left out.", "This functional's exchange is a GGA's, which makes a magnetic insulator's gap far too narrow, or closes it. In our test rev-vdW-DF2 gave NiCl₂ 1.0 eV, where HSE06 gave 4.2."], "caution": "Some of these results are doubtful; see the notes after them.", "values": {"volume_Å3_per_atom": 12.16, "density_g_per_cm3": 6.47, "formation_energy_eV_per_atom": -2.359, "band_gap_eV": 0.54, "least_direct_gap_eV": 0.66, "magnetic_order_without_4f_moments": "ferrimagnetic", "net_spin_moment_without_4f_moments_μB_per_formula_unit": 5.0, "largest_atomic_spin_moment_without_4f_moments_μB": 3.5}, "structure": {"cell": {"a": 12.484}, "sites": [["Tb", "24c", 0.125, 0, 0.25], ["Fe", "16a", 0, 0, 0], ["Fe", "24d", 0.375, 0, 0.25], ["O", "96h", 0.0279, 0.0567, 0.65]], "relaxed_in": "rVV10", "starting_structure": "a measured one from the Crystallography Open Database", "before_relaxation": {"space_group": "Ia-3d", "cell": {"a": 12.435}, "sites": [["Tb", "24c", 0.125, 0, 0.25], ["Fe", "16a", 0, 0, 0], ["Fe", "24d", 0.375, 0, 0.25], ["O", "96h", 0.0271, 0.0562, 0.6495]]}}, "measured": ["Measured at an unlisted temperature: a = 12.435 Å (Izvestiya Akademii Nauk SSSR, Neorganicheskie Materialy 9, 809, 1973; COD 1525935). The relaxed volume is 1.2% larger. In the measured cell, the relaxed fractional coordinates put every atom within 0.02 Å of its measured place."], "notes_on_the_results": {"notes": ["Relaxed Tb₃Fe₅O₁₂: space group Ia-3d, 80 atoms in the primitive cell, 12.16 Å³ per atom, 6.47 g/cm³", "Neighbours: Tb has 8 O (4 at 2.39 and 4 at 2.46 Å). Fe1 has 6 O at 2.03 Å [FeO₆ octahedron, angles 84 to 96°]. Fe2 has 4 O at 1.88 Å [FeO₄ tetrahedron, angles 100 to 115°]. O has 2 Fe at 1.88 and 2.03 Å (126° apart) and 2 Tb at 2.39 and 2.46 Å. The shortest Tb–Fe distance is 3.12 Å, Fe–Fe 3.49 Å and Tb–Tb 3.82 Å.", "Formation energy: −2.359 eV per atom, from hcp Tb (space group P6_3/mmc), ferromagnetic bcc Fe (space group Im-3m) and O₂ molecules.", "Holding 4f in the core can leave false steps in formation energy against La and Lu, which keep it in the valence. We haven't measured them in rVV10. A frozen 4f shell overstates the lanthanides' contraction. In our r²SCAN tests against measured cells, insulators' volumes were typically 2% too large with Pr or Nd and 1 to 2% too small with Dy to Tm, against 0.5% too large with Y, La or Lu. Tb's filled 4f level can really lie above the anions' bands, and narrow the gap greatly. Tb₂O₃'s measured optical gap is 3.8 eV (quoted by Gillen et al., arXiv:1208.0503), while in our test HSE06 gave 5.1 with that shell frozen.", "Magnetism: undecided, since a doubled cell would be over our limit of 80 atoms, and so no order that alternates from cell to cell was tried. The results here are for the lowest order that was found without doubling the cell, which is ferrimagnetic, with a net moment of 5.00 μB per formula unit (μ₀M = 0.240 T). Spins are opposed in all of the Fe1–Fe2 pairs at 3.49 Å and in none of the Fe2–Fe2 pairs at 3.82 Å. The moments within atomic spheres, whose radii are about 0.4 of each atom's shortest bond and so grow with it, are Fe1 −3.50, Fe2 3.29, O 0.09 μB. Tb's 4f moment is left out, since its 4f electrons are held in the core.", "This is the lowest state found from 19 collinear starts. On the structure relaxed from parallel spins, rougher runs with fewer k-points give the states these energies in meV per Fe, by the share of pairs that are opposed: this order (all of Fe1–Fe2 at 3.46 Å and none of Fe2–Fe2 at 3.79 Å), −192; half of Fe1–Fe2 at 3.46 Å and none of Fe2–Fe2 at 3.79 Å, −109; half of Fe1–Fe2 at 3.46 Å and 1/3 of Fe2–Fe2 at 3.79 Å, −56; parallel on Fe2 with Fe1 opposed (0.5 to 3.3 μB on Fe), 0. With each relaxed and with the full k-points, this state lies 234 meV per Fe below parallel spins. The list leaves out further states, from −25 up. In the list, the states at −109, −56 and 0 are metals.", "Parallel spins stay a metal, where this order has a gap. They may have missed a filling of the orbitals that would give them one too, so the difference between the two may not be a coupling of the spins, and isn't counted as one.", "Band gap (rVV10): 0.54 eV, from the top of the valence bands at Γ in the majority spin to the bottom of the conduction bands at Γ in the other. The least direct gap within one spin is 0.66 eV, at Γ."], "on_the_method": {"caveats": ["Parallel spins stay a metal, where this order has a gap. They may have missed a filling of the orbitals that would give them one too, so the difference between the two may not be a coupling of the spins, and isn't counted as one."]}}, "run_times": {"this_calculation": ["The learned potential PET-OMat, first guess at the structure, which DFT may not use (80 atoms): 15 s on 4 vCPUs (AMD EPYC).", "VASP, rVV10 single point, 25 runs (80 atoms): from 9.5 min (3×3×3 k-mesh, light settings) to 7.3 h (3×3×3 k-mesh, spin-polarised, light settings) on 32 vCPUs, summing to 29 h.", "The learned potential PET-OMat, finite-difference Hessian to precondition DFT's relaxation, 6 runs (80 atoms): 12 to 19 s each on 4 vCPUs (AMD EPYC), summing to 88 s.", "VASP, rVV10 relaxation, 5 runs (80 atoms, 3×3×3 k-mesh, spin-polarised): from 64 min (4 steps) to 2.7 h (7 steps) on 32 vCPUs, summing to 8.5 h.", "VASP, rVV10 relaxation, unfinished (80 atoms, 3×3×3 k-mesh, spin-polarised): 5.0 h on 32 vCPUs (AMD EPYC).", "VASP, rVV10 single point, unfinished (80 atoms, 4×4×4 k-mesh, spin-polarised): 10 h on 32 vCPUs (AMD EPYC).", "VASP, rVV10 single point with band energies (80 atoms, 3×3×3 k-mesh, bands at 24 k-points, spin-polarised): 3.0 h on 32 vCPUs (AMD EPYC).", "Together these used 1787 vCPU-hours."]}}